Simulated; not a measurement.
{"material": "amorphous Sb₁₇Ge₁₀Te₇₃", "family": "selector and phase-change alloys", "design": {"base": "Te", "second": "Sb", "second_percent": 17, "third": "Ge", "third_percent": 10, "fourth": null, "fourth_percent": 0}, "nominal_atomic_percent": {"Ge": 10.0, "Sb": 17.0, "Te": 73.0}, "method": "One cell of this glass, which learned potentials quenched from the melt and DFT then relaxed. One cell's values scatter about the glass's. The melts were cooled under a load, which was chosen to bring six trial glasses near their measured densities. So fast a quench leaves more disorder than a real glass has, and the composition may really crystallise or unmix. VASP then calculated the cells in r²SCAN+rVV10 at one k-point, without spin. A cell counts as relaxed if no force is over 0.15 eV/Å. A learned potential proposes how the ions follow a strain or a field, and directions in which it slides are pinned. That can leave one cell's modulus a fifth too high. The moduli are Voigt's averages, an upper bound. Neighbours are counted within 0.4 Å of the sum of their covalent radii but not across four-membered rings, and their means are over the atoms. The mean bond length averages each kind of bond's median. The formation energy is from the elements' crystals and molecules, whose runs had their own cutoff and k-meshes, with no correction. The electrons' responses are plain r²SCAN's. The spectrum is of independent electrons on a finer mesh, with the empty bands raised by HSE06's shift. Tauc's line is fitted where α is 100,000 to 400,000 per cm. The index is at 1550 nm, from that spectrum alone. The index leaves out the defects' absorption, below the Tauc gap or under 0.25 eV in r²SCAN. A nearly gapless cell's index can be a fifth from the others'.", "check_against_measurements": {"summary": "Against measurements on chalcogenide films and glasses, this method's mean error, and its root-mean-square error in a change, were: density 3% low and 4% (32 cases, and 1 with no value); Young's modulus 14% low and 20% (32 cases); index 7% high and 11% (18 cases); dielectric constant κ 4% high and 24% (8 cases, and 2 with no value); Tauc gap 22% low and 29% (27 cases). Over amorphous materials of all sorts, they were 1% high and 2% for 50 bond lengths, and 1% high and 13% for 53 coordination numbers. Between like materials the Tauc gap did no better than predicting no change. There were too few cases to judge dielectric constant κ. No formation energy or thermal conductivity was compared.", "properties": {"density": {"bar": "met", "least_change_taken_as_resolved": "10%"}, "Young's modulus": {"bar": "missed, with an error in a change of 20%, against a bar of 13% and 44% for predicting no change", "least_change_taken_as_resolved": "22%"}, "refractive index": {"bar": "missed, with an error in a change of 11%, against a bar of 3.5% and 22% for predicting no change", "least_change_taken_as_resolved": "13%"}, "mean bond length": {"bar": "missed, with an error in a change of 2.7% among films, against a bar of 2% and 22% for predicting no change", "least_change_taken_as_resolved": "4%"}, "mean coordination number": {"bar": "missed, with an error in a change of 13% (15% among films), against a bar of 10% and 69% for predicting no change", "least_change_taken_as_resolved": "17%"}}, "failed": {"Tauc gap, between like materials": "an error in a change of 29%, against a bar of 9% and 24% for predicting no change"}}, "atoms_in_the_cell": {"Ge": 10, "Sb": 16, "Te": 71}, "density_g_per_cm3": 5.66, "youngs_modulus_gpa": 19.584, "mean_coordination": 2.495, "mean_bond_length_angstrom": 2.784, "formation_energy_ev_per_atom": 0.039, "refractive_index": 4.618, "tauc_gap_ev": 0.736, "bulk_modulus_gpa": 16.669, "shear_modulus_gpa": 7.508, "electronic_dielectric_constant": 18.73, "hse06_gap_between_levels_at_gamma_ev": 0.994, "failures": [], "structure_from_the_learned_potential": {"cubic_cell_side_angstrom": 14.827, "positions_angstrom": {"Ge": [[6.059, 4.286, 5.03], [3.965, 11.57, 8.04], [7.959, 4.424, 13.254], [3.587, 6.167, 13.488], [13.032, 11.578, 9.259], [2.469, 4.443, 6.155], [6.697, 1.675, 11.085], [3.613, 0.735, 8.523], [0.35, 13.542, 2.937], [0.429, 7.461, 0.026]], "Sb": [[11.735, 11.618, 13.249], [10.221, 5.323, 4.266], [2.493, 2.635, 10.055], [9.957, 7.554, 0.862], [10.16, 14.414, 10.436], [6.847, 13.346, 8.441], [2.442, 9.338, 10.713], [3.084, 6.265, 2.922], [13.188, 7.503, 3.38], [8.971, 1.661, 5.861], [10.648, 1.986, 14.735], [3.718, 7.8, 7.379], [7.041, 10.203, 5.462], [11.351, 4.588, 8.661], [3.088, 14.687, 13.1], [6.271, 7.563, 1.539]], "Te": [[8.09, 5.456, 1.891], [3.201, 3.595, 3.806], [6.767, 1.236, 1.949], [7.735, 10.15, 12.247], [14.59, 9.308, 11.525], [8.487, 4.646, 6.498], [3.62, 13.35, 9.9], [1.824, 10.063, 7.975], [13.622, 0.303, 4.276], [6.21, 1.469, 4.704], [2.385, 1.271, 0.634], [4.709, 5.014, 0.702], [5.288, 6.89, 11.565], [14.778, 12.12, 11.114], [6.628, 13.065, 5.225], [6.025, 10.081, 8.557], [11.923, 2.07, 6.676], [1.52, 6.848, 5.747], [13.563, 2.257, 0.223], [11.789, 9.928, 6.206], [2.752, 8.491, 14.267], [9.754, 8.008, 6.6], [13.199, 9.092, 8.479], [1.504, 9.873, 2.518], [13.199, 3.427, 10.528], [9.104, 11.486, 14.245], [11.863, 8.74, 13.52], [7.49, 4.328, 10.538], [14.279, 6.298, 12.749], [6.153, 1.339, 8.166], [11.736, 0.167, 12.839], [2.643, 6.648, 9.869], [7.681, 1.785, 13.715], [14.262, 5.361, 8.808], [5.124, 11.471, 1.987], [9.031, 8.158, 9.214], [4.356, 9.656, 4.754], [13.142, 0.705, 8.811], [9.391, 2.517, 9.598], [0.534, 5.615, 1.867], [0.852, 0.878, 11.585], [13.92, 9.527, 0.779], [10.608, 4.449, 13.247], [12.001, 5.747, 1.463], [7.532, 13.581, 11.287], [11.794, 12.22, 1.634], [0.699, 2.843, 7.182], [9.526, 13.736, 4.65], [4.367, 2.613, 12.205], [4.733, 4.648, 7.462], [1.628, 4.505, 12.902], [2.044, 12.047, 13.787], [12.839, 5.616, 5.48], [5.828, 13.094, 14.67], [9.065, 14.297, 1.834], [2.27, 0.665, 6.292], [9.513, 13.078, 7.635], [3.767, 12.629, 5.664], [4.646, 11.298, 12.919], [7.516, 7.441, 13.328], [14.15, 2.629, 2.882], [10.331, 2.603, 3.585], [14.023, 13.469, 0.603], [5.824, 7.151, 4.431], [0.15, 11.367, 4.376], [2.869, 14.211, 2.546], [10.694, 11.507, 10.512], [10.598, 8.952, 3.248], [10.755, 6.572, 10.735], [13.051, 13.115, 7.182], [7.619, 10.255, 2.499]]}}, "structure_relaxed_by_dft": {"cubic_cell_side_angstrom": 15.1, "positions_angstrom": {"Ge": [[6.367, 4.48, 5.133], [4.008, 11.887, 8.148], [8.125, 4.653, 14.512], [3.676, 6.34, 13.666], [13.05, 11.684, 9.47], [2.694, 4.599, 6.245], [6.617, 1.77, 10.876], [3.577, 0.773, 8.647], [0.31, 13.746, 2.917], [0.436, 7.447, 0.098]], "Sb": [[11.754, 11.555, 13.349], [10.5, 5.433, 4.389], [2.449, 2.724, 10.194], [10.234, 7.83, 0.873], [10.437, 14.94, 10.72], [7.092, 13.639, 8.597], [2.51, 9.476, 10.8], [2.994, 6.601, 3.139], [13.438, 7.682, 3.482], [9.388, 1.644, 5.83], [11.183, 2.027, 0.203], [3.908, 8.231, 7.402], [7.228, 10.512, 5.387], [11.732, 4.645, 8.848], [3.073, 14.899, 13.178], [6.299, 7.559, 1.453]], "Te": [[8.189, 5.506, 2.017], [3.421, 3.873, 3.858], [5.802, 1.698, 1.715], [7.704, 10.149, 12.513], [14.936, 9.433, 11.697], [8.776, 4.655, 6.62], [3.629, 13.641, 10.02], [1.888, 10.279, 8.075], [13.838, 0.187, 4.301], [6.637, 1.767, 4.458], [2.43, 1.252, 0.459], [4.765, 5.2, 0.634], [5.386, 6.935, 11.741], [14.885, 12.195, 11.266], [6.789, 13.394, 5.415], [5.947, 10.245, 8.688], [12.25, 2.075, 6.812], [1.637, 6.996, 5.766], [13.996, 2.277, 0.49], [11.67, 10.097, 6.525], [2.724, 8.58, 14.519], [9.736, 8.055, 6.74], [13.28, 9.213, 8.615], [1.578, 10.066, 2.421], [13.201, 3.265, 10.869], [9.106, 11.63, 14.356], [12.033, 8.726, 13.719], [8.076, 3.955, 10.997], [14.608, 6.328, 13.04], [6.174, 1.321, 8.225], [12.072, 0.445, 13.112], [2.854, 6.842, 9.86], [7.669, 1.957, 14.842], [14.526, 5.318, 9.434], [5.294, 11.832, 2.032], [8.949, 8.224, 9.343], [4.477, 9.906, 4.788], [13.326, 0.602, 8.932], [9.596, 2.347, 9.358], [0.555, 5.661, 1.991], [0.83, 0.927, 11.725], [14.308, 9.628, 0.728], [10.733, 4.485, 13.909], [12.243, 5.953, 1.519], [7.618, 14.455, 11.56], [12.029, 12.3, 1.729], [0.84, 2.987, 7.15], [9.832, 13.949, 4.747], [4.502, 2.678, 12.176], [4.942, 4.69, 7.553], [1.721, 4.635, 13.131], [2.067, 12.346, 13.862], [13.011, 5.835, 5.627], [5.87, 13.317, 14.894], [9.964, 14.162, 1.886], [2.327, 0.737, 6.362], [9.773, 13.753, 7.904], [3.916, 12.965, 5.793], [4.736, 11.457, 13.169], [7.595, 7.349, 13.585], [14.63, 2.567, 3.162], [10.648, 2.73, 3.536], [14.32, 13.377, 0.583], [5.822, 7.332, 4.435], [0.299, 11.545, 4.352], [2.784, 14.535, 2.493], [10.687, 11.7, 10.685], [10.876, 9.157, 3.304], [10.319, 6.304, 10.882], [13.383, 13.214, 7.378], [7.767, 10.537, 2.545]]}}, "run_times": ["melt and quench on a learned NEP in LAMMPS, and an anneal on PET-MAD-S 1.6, 6 runs (97 to 103 atoms): 700 to 1,201 s each on 4 vCPUs (AMD EPYC).", "r²SCAN+rVV10 relaxation in VASP, 5 runs (97 to 103 atoms): 1,228 to 2,811 s each on 16 vCPUs (AMD EPYC, Intel Xeon).", "r²SCAN response to a field in VASP (97 atoms): 3,046 s on 16 vCPUs (AMD EPYC).", "r²SCAN+rVV10 force constants in VASP (97 atoms): 508 s on 16 vCPUs (Intel Xeon).", "r²SCAN+rVV10 elastic constants in VASP, 5 runs (97 to 103 atoms): 1,137 to 2,462 s each on 16 vCPUs (AMD EPYC, Intel Xeon).", "HSE06 levels in VASP, 3 runs (97 to 103 atoms): 203 to 359 s each on 16 vCPUs (AMD EPYC, Intel Xeon).", "r²SCAN optical spectrum in VASP, 3 runs (97 to 103 atoms): 522 to 948 s each on 16 vCPUs (AMD EPYC, Intel Xeon).", "r²SCAN response to a field in VASP, with no result, 2 runs: 118 to 10,647 s each on 16 vCPUs (AMD EPYC)."]}